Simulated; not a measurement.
{"material": "amorphous In₇₂Zn₂₈ oxide", "nominal_atomic_percent": {"In": 30.51, "O": 57.63, "Zn": 11.86}, "how_its_cells_were_made": "The learned potential PET-MAD-S 1.6 cooled 6 melts of about 98 atoms (starting temperature 3100 to 3700 K) at 69 to 250 K/ps, with its pressure corrected to DFT's, to 45% of their starting temperature, and then to 300 K in a few ps. VASP, in r²SCAN+rVV10 without spin, then relaxed each glass's atoms and volume at 0 K. Springs kept the hot anions from pairing. So fast a quench leaves more disorder than a real glass has, and the composition may really crystallise or unmix.", "cell": "Number 6 of 6. One cell's values scatter about the glass's.", "atoms_in_the_cell": {"In": 30, "O": 56, "Zn": 11}, "structure": {"method": "A learned potential's quench, last relaxed in r²SCAN+rVV10 by our DFT code.", "cubic_cell_side_angstrom": 10.812, "positions_angstrom": {"In": [[0.03, 7.16, 2.96], [0.27, 1.58, 5.4], [9.62, 2.26, 1.93], [1.7, 6.17, 5.77], [6.12, 10.19, 4.97], [10.06, 5.05, 0.36], [5.12, 1.42, 2.56], [2.42, 8.53, 0.81], [7.24, 2.51, 5.04], [4.49, 6.05, 2.92], [7.52, 6.78, 3.49], [1.68, 2.74, 0.09], [4.65, 4.32, 5.7], [4.0, 0.51, 10.28], [2.71, 9.36, 4.23], [8.75, 10.37, 3.48], [2.82, 5.71, 0.19], [5.65, 8.81, 1.8], [6.99, 3.91, 8.57], [8.63, 8.58, 10.16], [8.8, 6.57, 6.99], [6.27, 8.98, 8.25], [1.94, 4.08, 3.19], [2.39, 3.36, 8.01], [0.48, 7.56, 9.0], [0.82, 0.08, 9.36], [8.49, 0.5, 7.41], [10.0, 3.13, 7.99], [0.14, 9.12, 6.08], [7.29, 1.24, 10.61]], "O": [[5.35, 10.69, 1.04], [6.61, 0.81, 6.47], [9.84, 8.91, 2.49], [7.58, 10.38, 9.24], [8.77, 4.83, 8.01], [5.12, 2.79, 4.22], [0.83, 3.28, 6.62], [4.26, 0.06, 4.19], [5.44, 7.15, 8.73], [1.13, 9.29, 7.92], [3.17, 5.27, 4.45], [7.06, 8.85, 3.39], [2.39, 7.03, 9.49], [8.61, 0.46, 1.26], [7.03, 0.79, 3.71], [1.57, 10.66, 5.52], [5.77, 5.97, 4.7], [9.27, 5.95, 2.28], [10.48, 0.95, 7.89], [5.45, 1.88, 9.51], [6.89, 8.16, 0.27], [3.21, 3.99, 9.94], [4.21, 7.32, 0.92], [1.96, 2.15, 3.94], [3.82, 2.45, 6.73], [0.52, 5.28, 4.18], [6.41, 3.77, 6.61], [3.28, 1.71, 1.24], [2.57, 9.85, 10.13], [8.28, 3.45, 3.4], [3.49, 4.58, 1.8], [8.36, 8.22, 8.07], [3.12, 5.18, 7.12], [9.74, 6.72, 10.06], [6.38, 5.89, 1.99], [9.11, 2.24, 6.05], [6.13, 4.73, 10.21], [0.48, 1.06, 0.67], [0.11, 6.97, 6.98], [8.7, 3.51, 0.55], [1.34, 6.8, 1.32], [6.19, 8.63, 6.21], [8.87, 6.4, 4.96], [3.22, 7.89, 6.41], [0.44, 3.93, 9.58], [1.94, 9.81, 2.34], [10.58, 9.29, 10.3], [0.54, 3.74, 1.63], [1.13, 7.95, 4.58], [9.19, 10.09, 5.64], [4.32, 8.13, 3.52], [8.18, 2.21, 8.86], [2.33, 1.57, 9.2], [4.57, 10.33, 8.27], [10.35, 1.02, 3.44], [6.2, 2.56, 1.22]], "Zn": [[7.23, 4.17, 1.68], [9.51, 4.73, 4.02], [4.85, 3.38, 0.03], [1.72, 0.91, 2.38], [3.76, 6.71, 8.09], [4.89, 7.47, 5.49], [10.43, 10.21, 1.23], [5.16, 1.36, 7.63], [3.47, 1.63, 5.06], [5.96, 6.57, 10.56], [3.02, 9.41, 7.71]]}}, "density": {"method": "The volume that VASP's r²SCAN+rVV10 gave after the learned potential's quench.", "known_error": "It was 4% from the measured density (root mean square) in 45 oxide glasses and dense films.", "g_per_cm3": 6.65}, "thermal_conductivity": {"method": "Calculated by the harmonic theory of Allen and Feldman, in r²SCAN+rVV10 without spin, by our plane-wave PAW DFT code. That relaxed the cell's atoms again at its volume, to 0.003 eV/Å, and found its force constants by perturbation theory, at 500 eV and Γ. They were interpolated to 4×4×4 wavevectors, with the long-ranged forces of the Born charges. A mode's diffusivity sums its couplings to the others by the heat flux, and we gave that sum's delta function a Gaussian's standard deviation of 0.95 meV, which is four spacings of the lower half of the modes. The modes have Bose–Einstein statistics, and the structure is frozen at every temperature. Anharmonicity, the long free paths of sound waves, any electrons' heat and a film's interfaces are left out.", "known_error": "It usually reads low, and it failed its check on films. For about 55 bulk oxide glasses at room temperature, it gave a median 0.8 of the measured value, and 0.65 to 1.1 for eight in ten. About a quarter of those were measured as diffusivities, which we multiplied by our own heat capacities. For 19 oxide and nitride films the median was 0.8 too, but that range was 0.5 to 1.6, and it predicted the changes between one laboratory's films no better than assuming none. In–Zn and In–Ga–Zn oxides read 0.45 to 0.75, and no oxide of Hf or Zr could be checked. Other temperatures are nearly unchecked, and the cold values can be much lower still, as Si₃N₄'s was at 100 K.", "at_300_k_w_per_m_k": 0.787, "along_x_y_and_z_at_300_k_w_per_m_k": [0.801, 0.767, 0.793], "by_temperature_w_per_m_k": {"100 K": 0.464, "150 K": 0.597, "200 K": 0.687, "250 K": 0.747, "300 K": 0.787, "400 K": 0.835, "500 K": 0.861, "600 K": 0.876}}, "dielectric_response": {"method": "Perturbation theory in r²SCAN+rVV10 by our DFT code, on a shifted 2×2×2 mesh, with the ions' part from the harmonic modes at Γ. One soft mode can dominate that part in a cell.", "known_error": "These weren't themselves checked against measurements. In 356 oxide cells both constants were a median 2% above those of a method in VASP, whose static constant erred by about 25% against measured oxides. That one was 1.6 to 1.8 times too high for five of nine films with much La or Zr, and only 0.4 to 0.6 of the four highest measured constants, those of Nb₂O₅, SrTa₂O₆, LaLuO₃ and a bismuth borate.", "electronic_dielectric_constant": 4.58, "static_dielectric_constant": 17.1, "mean_born_charges_e": {"In": 3.25, "O": -2.16, "Zn": 2.13}}, "notes_on_the_results": {"remarks": ["3 of the 6 melts showed Bragg peaks at first, and ended amorphous only when cooled again, faster."]}, "run_times": ["r²SCAN+rVV10 relaxation, perturbation theory with a field and Allen–Feldman sums in our DFT code (97 atoms): 767 s on 16 vCPUs (AMD EPYC)."]}